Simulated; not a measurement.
{"formula": "BaNi3Au2", "space_group": "P6/mmm", "property": "band gap", "method": {"name": "HSE06, without phonons or spin–orbit coupling", "program": "dft", "known_error": "In our tests HSE06 closed several narrow gaps, of up to 0.3 eV, and an optical one of 0.75 eV. A zero can also be false where the real crystal has a lower symmetry."}, "notes": ["The remaining notes are on the crystal's structure and ground state.", "r²SCAN can give a metal moments that are too large, or that the real one lacks, and can choose the wrong order."], "caution": "The crystal's structure or ground state is in some doubt; see the notes after the results.", "values": {"band_gap_eV": 0.0}, "structure": {"cell": {"a": 5.49, "c": 4.133}, "sites": [["Ba", "1a", 0, 0, 0], ["Ni", "3g", 0.5, 0, 0.5], ["Au", "2c", "1/3", "2/3", 0]], "relaxed_in": "r²SCAN", "starting_structure": "a guess, made by putting other elements into a known structure and scaling its cell"}, "ground_state": {"method": "r²SCAN", "program": "dft", "energy_above_hull_meV_per_atom": 288, "band_gap_eV": 0.0, "band_gap_with_spin_orbit_eV": 0.0, "magnetic_order": "ferromagnetic", "kind_of_order_is_decided_in_this_method": false}, "notes_on_the_results": {"notes": ["Neither spin has a gap at the Fermi level in HSE06.", "The remaining notes are on the crystal's structure and ground state.", "The magnetic order is undecided, since the lowest states are too close to rank with confidence."]}, "run_times": {"this_property": ["HSE06 single point with band energies (6 atoms, 175 k-points, bands at 13 k-points, spin-polarised): 58 s on 16 vCPUs (AMD EPYC).", "HSE06 single point (6 atoms, 175 k-points, spin-polarised): 22 s on 16 vCPUs (AMD EPYC).", "Together these used 21 vCPU-minutes."]}}